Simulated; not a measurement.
{"formula": "IrAl", "space_group": "Pm-3m", "property": "relaxed structure and ground state", "method": {"name": "r²SCAN+D4", "program": "dft", "in_general": "The crystal is relaxed with density functional theory in a plane-wave PAW code, using r²SCAN+D4, with spin. That is r²SCAN, a meta-GGA functional, with the D4 correction for dispersion forces. DFT starts from a learned potential's guess (PET-MAD or PET-OMat) where that lies near the starting structure, and from the starting structure too where the guess goes far. A few collinear magnetic orders are tried wherever a moment survives, and the relaxation keeps the starting symmetry unless such an order lowers it. All this is at 0 K, for perfectly ordered crystals, without zero-point energy, spin–orbit coupling or a Hubbard U. D4 adds an attraction between pairs of atoms, whose strength goes by their elements, their numbers of neighbours and their estimated charges, and a term for triples. For many elements the pairs' strength can change abruptly with the number of neighbours, which put steps of up to 40 meV per atom in the energies of their measured crystals as we scaled the cells. Such steps turned up with Be, Na, Mg, K, Ca, Cr, Mn, Fe, Co, Ni, Rb, Sr, Tc, Ru, Pd, In, Sn, Cs, Ba, Eu, Re, Os, Tl and Pb, though seldom with some of them. Smaller ones, of up to about 7 meV per atom, also turned up with some of the other elements, most often Mo and W."}, "structure": {"cell": {"a": 2.984}, "sites": [["Ir", "1a", 0, 0, 0], ["Al", "1b", 0.5, 0.5, 0.5]], "relaxed_in": "r²SCAN+D4", "starting_structure": "a calculated one from the Open Quantum Materials Database", "before_relaxation": {"space_group": "Pm-3m", "cell": {"a": 2.998}, "sites": [["Ir", "1a", 0, 0, 0], ["Al", "1b", 0.5, 0.5, 0.5]]}}, "values": {"volume_Å3_per_atom": 13.29, "density_g_per_cm3": 13.7, "formation_energy_eV_per_atom": -1.05, "band_gap_eV": 0.0, "magnetic_order": "none"}, "notes_on_the_results": {"notes": ["Relaxed IrAl: space group Pm-3m, 2 atoms in the primitive cell, 13.29 Å³ per atom, 13.70 g/cm³", "Neighbours: Ir has 8 Al at 2.58 Å and 6 Ir at 2.98 Å. Al has 8 Ir at 2.58 Å and 6 Al at 2.98 Å.", "Formation energy: −1.050 eV per atom, from fcc Ir (space group Fm-3m) and fcc Al (space group Fm-3m).", "Magnetism: no moments. No lower state came from starting with parallel spins.", "Band gap (r²SCAN+D4): none, so it is a metal. Its electrons could fill whole bands, but these overlap the next by at least 1.96 eV. The density of states at the Fermi level, averaged over about 0.1 eV, is 0.18 per eV per atom."]}, "run_times": {"this_calculation": ["The learned potential PET-MAD, first guess at the structure, which DFT may not use (2 atoms): 12 s on 4 vCPUs (AMD EPYC).", "r²SCAN+D4 single point, 4 runs (2 atoms): from 5 s (500 k-points, spin-polarised) to 13 s (2,048 k-points, spin-polarised, light settings) on 4 vCPUs (Intel Xeon), summing to 37 s.", "r²SCAN+D4 relaxation, 2 runs (2 atoms, 5 steps): 6 s (3,456 k-points) and 23 s (8,788 k-points) on 4 vCPUs (Intel Xeon).", "r²SCAN+D4 single point with band energies (2 atoms, 13×13×13 k-mesh, bands at 288 k-points): 11 s on 4 vCPUs (Intel Xeon).", "Together these used 5.9 vCPU-minutes."]}}